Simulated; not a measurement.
{"defect": "a vacancy of O", "place": "1.9 Å into the amorphous SiO₂ from interface 1, Si(111) under SiO₂", "stack": "SiO₂ on Si(111)", "series": ["the O vacancy in a stack of SiO₂ on Si(111), by its depth at interface 1, Si(111) under SiO₂"], "model": "The clean cell has 273 atoms and is 11.5 × 13.3 Å in the plane. It repeats 18 Å of Si and 12 Å of amorphous SiO₂, with no vacuum. In the plane the Si has r²SCAN's lattice constant (a = 5.444 Å). The film is one small, fully bonded network of about 2.3 g/cm³, which stands in for the glass. The channel's atoms with one, two and three bonds to O number 10, 1 and 0 at interface 1, and 10, 0 and 0 at interface 2. The cell is one of 48 networks that were annealed by switching bonds under a model of springs, with six H atoms on chosen sorts of site. The learned potential PET-MAD relaxed the lowest, and r²SCAN chose among eight for a low energy, a clean gap, a small field in the channel and a usual density. The cell was aged until 47 anneals and pushes with PET-MAD proposed nothing that r²SCAN put 0.01 eV lower. r²SCAN then relaxed its atoms and its period. A real interface has many local structures, and this is only one.", "method": "Plane-wave PAW DFT in our DFT code, with waves that fade out about a cutoff of 510 eV and end at 561, the one k-point (¼, ¼, ¼) and 0.01 eV of Gaussian smearing. The meta-GGA r²SCAN and the screened hybrid HSE06 each relaxed all the atoms, at a fixed lattice. The learned potential PET-MAD, which knows no charge, relaxed 48 starts near this site and proposed 10 forms. Rough neutral single points, and then the relaxed states' orbitals, suggested which charges could be stable with the Fermi level between about -1.6 and 2.7 eV on HSE06's scale below. No charge past ±4 was tried, nor past ±2 in a cell that differs from the clean one only by an O atom or an added H. r²SCAN relaxed the likeliest forms, and some that were built by rule, with the charge +2 or 0. In each charge that it held, it also relaxed any new form among the lowest two that another learned potential found from those forms and 32 or more distortions. That search had two rounds, whose starts and forms are counted together, repeats included. The second had more and other distortions, and handed up to twice as many forms to r²SCAN. HSE06 relaxed the lowest of them and further starts, with the charge 0. Each charge's lowest state was then solved again, in every functional, with a free spin and a search for lower electronic states. A charge counts only if it stays at the defect. Its periodic images are removed by this study's own solution of Komsa and Pasquarello's model, with a Gaussian charge and a fitted dipole between layers of calculated permittivity, lined up at the far atoms. As a check, HSE06 relaxed each state again in a cell of twice the area, without that search. A layer's band edges are calculated apart, in the same functional on a k-mesh, and lined up by the potential at its inner atoms. They are the bulk material's, and lack a thin layer's confinement, though a monolayer's are those of the lone sheet. A crystal's have r²SCAN's shift from spin–orbit coupling, which nothing else has, and a glass's lie in the tails of its bands. No energy has vibrations or temperature.", "known_errors": "Against 10 measured levels of dangling bonds at Si and SiC under SiO₂, HSE06 was 0.58 eV off on average (28% of the gap). That failed our check, as it did no better between like cases than predicting no change. On Si its +1/0 levels were on average 0.31 eV too low (28%), and its 0/−1 levels 0.13 eV too high (12%). On SiC those of a C adatom over a second-layer C, which may not be the measured centre, were 2.01 eV too high (62%). Against 46 measured levels of main-group defects in bulk crystals, placed in the middle of such stacks' channels, HSE06 gave a value for 43, and was 0.13 eV off on average (7% of the gap). That missed our marks, but beat predicting no change between like cases. Against 24 measured levels of transition metals placed likewise, HSE06 was 0.18 eV off on average (13% of the gap). That passed our check. Against 9 measured levels in insulators, which are less surely assigned, HSE06 gave a value for 7, and was 0.54 eV off on average (8% of the insulator's calculated gap), mostly too low. That missed our marks, but beat predicting no change between like cases. Against 36 measured valence offsets at insulators, HSE06 was 0.73 eV off on average (36% of their size), mostly too low. That missed our marks, but beat predicting no change between like cases. HSE06's isotropic hyperfine couplings were a median of 22% from 9 measured ones. That missed our marks, but beat predicting no change between like cases. This stack's HSE06 barrier for holes from Si into amorphous SiO₂, as a mean over its interfaces, is 0.90 eV (20%) under the median of 4 laboratories' measurements. This stack's HSE06 barrier for electrons from the valence edge of Si into amorphous SiO₂, as a mean over its interfaces, is 0.34 eV (8%) under the median of 2 laboratories' measurements. A 4×4 k-mesh moved r²SCAN's formation energies of seven defects by up to 0.03 eV (about 1%) in a stack on Si that is 12 Å wide, and a Si vacancy's by 0.18 eV (about 5%) in one of 11 Å. The search for forms had one round unless the method says two, and it can miss a lower one, above all in a glass. After one round, a harder search put some charge over 0.1 eV lower in r²SCAN in 18 of 70 random defects, by 0.55 eV on average (19% of those formation energies) and up to 1.3. After two, a third round did so in 8 of 50 others, by 0.47 eV on average (23% of those formation energies) and up to 1.0. A state with fewer than two unpaired electrons had our DFT code's light search for lower electronic states, and its standard one lowered none of 180 such states. In 139 defects, VASP's r²SCAN levels on the same structures differed by 0.02 eV on average (0.8% of the first layer's HSE06 gap).", "notes": ["Other charges were tried only in r²SCAN, which gave none that HSE06 took up. This cell can't show a shallow level.", "The defect may have further levels in its own layer's wider gap, since a charge whose orbital lies in the bands of Si can't be kept on it here."], "conventions": "Edges, levels and orbitals count from each functional's own valence edge of Si, where that layer comes nearest to the defect. A formation energy has the Fermi level there, and exchanges atoms with O₂ molecules. Atoms keep their numbers in the clean stack. The near atoms' places count from the defect's centre, with z across the layers. Each is at its periodic image nearest that, so a bond may cross the cell's edge. An IAO charge is an atom's charge in our DFT code's intrinsic atomic orbitals.", "the_site_in_the_clean_stack_in_HSE06": {"atoms": [{"atom": "O247", "bonds_angstrom": ["Si 1.608", "Si 1.613"], "bond_angles_degrees": [140.9], "iao_charge": -0.94}], "distances_between_its_neighbours_angstrom": [3.04]}, "band_edges_eV": {"HSE06": {"Si": {"valence": 0.0, "conduction": 1.13}, "amorphous SiO₂": {"valence": -3.52, "conduction": 3.95}}, "HISS": {"Si": {"valence": 0.0, "conduction": 1.41}, "amorphous SiO₂": {"valence": -4.02, "conduction": 4.52}}, "TASK": {"Si": {"valence": 0.0, "conduction": 1.0}, "amorphous SiO₂": {"valence": -3.29, "conduction": 5.21}}, "r²SCAN": {"Si": {"valence": 0.0, "conduction": 0.76}, "amorphous SiO₂": {"valence": -2.95, "conduction": 3.41}}, "G₀W₀ from HSE06, in the bulk crystal, on HSE06's scale, with no like correction to the defect's levels": {"known_error": "G₀W₀'s edges aren't shown to be better than the hybrids'. It has no vertex terms or vibrations, its gap of Si is 1.41 eV, or 26% over the 1.12 measured at room temperature, and a start from r²SCAN made seven crystals' gaps 6 to 15% narrower.", "Si": {"valence": -0.55, "conduction": 0.86}}}, "lowest held charges as the Fermi level rises through the gap of Si": {"HSE06": ["0"], "HISS": ["0"], "TASK": ["0"], "r²SCAN": ["0"]}, "charge_states": [{"charge": "0", "formation_energy_eV": {"HSE06": 5.0, "HISS": 5.39, "r²SCAN": 5.18}, "in_HSE06": {"net_spin_moment_mu_B": 0, "atoms": [{"atom": "Si175", "bonds_angstrom": {"O225": 1.607, "O192": 1.615, "O213": 1.62, "Si155": 2.363}, "bond_angles_degrees": [105.3, 106.8, 106.9, 108.4, 112.9, 116.0], "iao_charge": 1.38, "iao_charge_in_the_clean_stack": 1.84}, {"atom": "Si155", "bonds_angstrom": {"O248": 1.614, "O246": 1.618, "O232": 1.627, "Si175": 2.363}, "bond_angles_degrees": [104.0, 105.8, 108.8, 109.4, 110.3, 118.1], "iao_charge": 1.39, "iao_charge_in_the_clean_stack": 1.84}], "distances_across_the_defect_angstrom": {"Si175–Si155": 2.36}, "new_bonds_angstrom": {"Si155–Si175": 2.36}, "largest_move_of_a_host_atom_angstrom": {"within 5 Å": 0.45, "beyond": 0.2}, "included_correction_for_periodic_images_eV": 0.0, "near_atoms_angstrom": {"Si155": [0.86, -0.93, 0.33], "Si175": [0.14, 1.32, 0.2], "O192": [-0.52, 1.77, -1.21], "O246": [-0.17, -2.03, 0.9], "O232": [1.43, -1.39, -1.13], "O225": [-0.88, 1.71, 1.38], "O248": [2.08, -0.93, 1.39], "O213": [1.47, 2.21, 0.41], "Si184": [-1.32, -2.4, 1.96], "O255": [-1.87, -1.04, 2.64], "Si140": [-0.38, 1.88, -2.84], "Si144": [1.46, -1.43, -2.78], "O264": [-2.74, -1.8, -1.2], "Si130": [-0.48, -0.36, -3.57], "Si159": [-1.95, 2.43, 2.32], "Si161": [2.65, 2.6, 1.43], "Si187": [3.46, -0.36, 1.97]}}, "change of HSE06's formation energy in a cell of twice the area, eV": 0.01}], "to_add_to_HSE06's_formation_energies_eV": {"with O from amorphous SiO₂ that is in equilibrium with the element Si": -4.29}, "charges_tried_and_not_held": {"r²SCAN": {"+2": "a hole lay in the stack's own filled states, wholly or in part"}}, "agreement_of_the_functionals": {"formation_energies_of_one_sign": "1 of 1"}, "run_times": ["r²SCAN relaxation in our DFT code, 5 runs (272 to 273 atoms): 68 to 375 s each on 16 vCPUs (AMD EPYC, Intel Xeon).", "search of the defect's forms with the learned potential PET-MAD, 2 runs (272 atoms): 509 to 875 s each on 16 vCPUs (AMD EPYC).", "r²SCAN single point with a search for lower states in our DFT code, 2 runs (272 to 273 atoms): 159 to 503 s each on 16 vCPUs (AMD EPYC, Intel Xeon).", "r²SCAN rough single points on the proposed forms in our DFT code, 2 runs (272 atoms): 33 to 143 s each on 16 vCPUs (Intel Xeon 6975P-C).", "relaxations with a learned potential, and not DFT, 2 runs (272 atoms): 6 to 10 s each on one shared H100.", "HSE06 relaxation in our DFT code, 2 runs (272 to 273 atoms): 302 to 340 s each on 16 vCPUs (AMD EPYC).", "HSE06 single point with a search for lower states in our DFT code (273 atoms): 35 s on one H200.", "HSE06 single point with a search for lower states in our DFT code (272 atoms): 695 s on 32 vCPUs (AMD EPYC).", "HISS single point with a search for lower states in our DFT code (272 atoms): 692 s on 32 vCPUs (AMD EPYC).", "HISS single point with a search for lower states in our DFT code (273 atoms): 85 s on one H200.", "TASK single point with a search for lower states in our DFT code, 2 runs (272 to 273 atoms): 125 to 226 s each on 16 vCPUs (AMD EPYC, Intel Xeon).", "HSE06 relaxation in our DFT code (546 atoms): 43 s on one H200.", "HSE06 relaxation in our DFT code (545 atoms): 41 s on one H100."]}